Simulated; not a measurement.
{"formula": "Pb4SeBr6", "space_group": "Imm2", "property": "piezoelectric response", "method": {"name": "r²SCAN+rVV10, from the Berry phases and stresses of strained cells, the Born charges and the vibrations at Γ, at 0 K, with the response to a field in r²SCAN", "program": "dft", "known_error": "In our tests of r²SCAN on three crystals like wurtzite, d₃₃ was 2 to 20% from the measured one, and a soft crystal's coefficients, or those whose electrons' and atoms' parts largely cancel, can be much further off."}, "notes": ["The values leave out spin–orbit coupling.", "The remaining notes are on the crystal's structure and ground state.", "Without spin–orbit coupling, the gap in r²SCAN+rVV10 of a halide of Tl or Pb is typically about 10% too narrow.", "With spin–orbit coupling a gap in r²SCAN+rVV10 is usually too narrow, so it needn't be nearer the real one than the gap without."], "values": {"largest_longitudinal_e_C_per_m2": null, "largest_longitudinal_d_pC_per_N": null, "largest_shear_d_pC_per_N": null, "size_of_hydrostatic_d_pC_per_N": null, "largest_longitudinal_g_mV_m_per_N": null, "largest_thickness_coupling_k2_percent": null, "largest_shear_thickness_coupling_k2_percent": null, "largest_clamped_film_e31f_C_per_m2": null, "largest_harvesting_figure_GPa": null, "e_C_per_m2": null, "d_pC_per_N": null}, "structure": {"cell": {"a": 4.332, "b": 15.765, "c": 9.859}, "sites": [["Pb", "2a", 0, 0, 0], ["Pb", "2b", 0, 0.5, 0.0315], ["Pb", "4d", 0, 0.2452, 0.7776], ["Se", "2a", 0, 0, 0.7147], ["Br", "4d", 0, 0.1189, 0.2949], ["Br", "4d", 0, 0.3102, 0.078], ["Br", "4d", 0, 0.3629, 0.4687]], "relaxed_in": "r²SCAN+rVV10", "starting_structure": "a calculated one from the Materials Project"}, "ground_state": {"method": "r²SCAN+rVV10", "program": "dft", "energy_above_hull_meV_per_atom": 28, "magnetic_order": "none"}, "notes_on_the_results": {"notes": ["No reliable coefficients were found. A vibration at Γ is imaginary, at 28i cm⁻¹, so in r²SCAN+rVV10 the crystal would distort, unless zero-point motion or heat holds it. The response to a strain is given only at a minimum. That vibration's kinetic energy is 55% Se, 27% Pb and 18% Br. Moving the atoms along the vibration at 28i cm⁻¹ would lower the space group to Cm."]}, "run_times": {"this_property": ["r²SCAN+rVV10 finite-difference Γ-point phonons with their ground state (11 atoms, 60 k-points): 86 s on 16 vCPUs (AMD EPYC).", "r²SCAN DFPT permittivity and Born charges with their ground state (11 atoms, 60 k-points, further k-points of its own for the field's response): 33 s on 16 vCPUs (AMD EPYC).", "Together these used 32 vCPU-minutes."]}}